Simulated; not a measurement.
{"formula": "CaRhGa2", "space_group": "Cmcm", "property": "plasma frequency and Fermi velocity", "method": {"name": "r²SCAN", "program": "The DFT code and BoltzTraP2 26.3.1", "known_error": "In our tests on 28 metals, its plasma frequencies missed the measured ones by 13% in the median and were mostly too high, most of all in the magnets Fe and FeSn, at 1.7 and 2.6 times the measured."}, "notes": ["BoltzTraP2 interpolated the bands from 630 irreducible k-points. The sums over the Fermi surface are at 300 K, without spin–orbit coupling. The plasma frequency is Drude's, unscreened. All electrons are taken to have one mean free path λ, which isn't calculated. Correlations that make electrons heavier are left out."], "caution": "The crystal's structure or ground state is in some doubt; see the notes after the results.", "values": {"plasma_frequency_eV": 5.05, "rms_fermi_velocity_1e5_m_per_s": 6.12, "resistivity_times_mean_free_path_1e-16_ohm_m2": 12.7, "lowest_plasma_frequency_eV": 3.5, "highest_plasma_frequency_eV": 5.66, "resistivity_times_mean_free_path_along_best_axis_1e-16_ohm_m2": 9.88, "resistivity_times_mean_free_path_along_worst_axis_1e-16_ohm_m2": 21.7}, "structure": {"cell": {"a": 4.171, "b": 10.354, "c": 7.036}, "sites": [["Ca", "4c", 0, 0.0628, 0.25], ["Rh", "4c", 0, 0.7868, 0.25], ["Ga", "8f", 0, 0.3429, 0.0561]], "relaxed_in": "r²SCAN", "starting_structure": "a calculated one from the Alexandria database"}, "ground_state": {"method": "r²SCAN", "program": "dft", "energy_above_hull_meV_per_atom": 27, "magnetic_order": "none"}, "notes_on_the_results": {"notes": ["The plasma frequency is 5.66 eV along c, 5.66 along a and 3.50 along b, with a root mean square of 5.05. On their own k-mesh, these sums have 0.49 states per eV and atom at the Fermi level.", "The resistivity times λ is 9.88 × 10⁻¹⁶ Ω m² along a, 11.3 along c and 21.7 along b, with a harmonic mean of 12.7.", "The remaining notes are on the crystal's structure and ground state.", "The crystal lies 27 meV per atom above another structure of this formula, one from OQMD in space group Pnma."]}, "run_times": {"this_property": ["r²SCAN single point with band energies (8 atoms, 288 k-points, bands at 102 k-points): 31 s on 4 vCPUs (Intel Xeon).", "r²SCAN single point with band energies, 4 runs (8 atoms, 288 k-points): from 10 s (bands at 320 k-points) to 14 s (bands at 630 k-points) on 16 vCPUs, summing to 47 s.", "BoltzTraP2, band interpolation and Boltzmann transport, 3 runs (8 atoms, 6 bands): from 7 s (102 irreducible k-points) to 9 s (630 irreducible k-points) on 4 vCPUs (AMD EPYC), summing to 25 s.", "Together these used 16 vCPU-minutes."]}}